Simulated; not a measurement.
{"formula": "ZrTi2NiPd3As4", "space_group": "Pm", "property": "electric field gradients and quadrupole couplings", "method": {"name": "r²SCAN", "program": "our DFT code", "known_error": "In our tests on 74 crystals, 83 quadrupole couplings of various elements lay typically 10% from the measured ones, and within 25% four times in five, though small ones can be far off."}, "notes": ["The gradients are for atoms at rest. Vzz is the tensor's principal value of largest size. A coupling is the size of eQVzz/h, for the isotope's tabulated quadrupole moment Q (Stone, IAEA, INDC(NDS)-0833, 2021). A site's number counts its element's sites in the structure's order.", "The gradient at Ni is less sure than the known error says. In our repeats of gradients over 0.3 × 10²¹ V/m² that passed our other checks, our DFT code's and VASP's sizes differed by over a quarter at 17 of 48 sites of Ni and 12 of 44 of Ir, against 4% of all others."], "caution": "Some of these results are doubtful; see the notes after them.", "structure": {"cell": {"a": 6.366, "b": 3.804, "c": 7.568, "beta": 91.69}, "sites": [["Zr", "1a", 0, 0, 0], ["Ti", "1b", 0.0789, 0.5, 0.3761], ["Ti", "1b", 0.5701, 0.5, 0.4935], ["Ni", "1a", 0.391, 0, 0.2487], ["Pd", "1a", 0.8992, 0, 0.6264], ["Pd", "1b", 0.1844, 0.5, 0.7527], ["Pd", "1b", 0.6794, 0.5, 0.1177], ["As", "1a", 0.3045, 0, 0.5503], ["As", "1a", 0.7824, 0, 0.3153], ["As", "1b", 0.2885, 0.5, 0.0833], ["As", "1b", 0.7465, 0.5, 0.7976]], "relaxed_in": "r²SCAN", "starting_structure": "a calculated one from the Open Quantum Materials Database"}, "values": {"sites": {"Zr": {"Vzz_1e21_V_per_m2": -4.14, "asymmetry": 0.99, "isotope": "91Zr", "quadrupole_coupling_size_MHz": 17.6, "highest_NQR_line_MHz": 4.67}, "Ti1": {"Vzz_1e21_V_per_m2": -1.55, "asymmetry": 0.21, "isotope": "49Ti", "quadrupole_coupling_size_MHz": 9.29, "highest_NQR_line_MHz": 1.98}, "Ti2": {"Vzz_1e21_V_per_m2": -1.45, "asymmetry": 0.14, "isotope": "49Ti", "quadrupole_coupling_size_MHz": 8.69, "highest_NQR_line_MHz": 1.86}, "Ni": {"Vzz_1e21_V_per_m2": 0.97, "asymmetry": 0.21, "isotope": "61Ni", "quadrupole_coupling_size_MHz": 3.79, "highest_NQR_line_MHz": 1.91}, "Pd1": {"Vzz_1e21_V_per_m2": null}, "Pd2": {"Vzz_1e21_V_per_m2": null}, "Pd3": {"Vzz_1e21_V_per_m2": null}, "As1": {"Vzz_1e21_V_per_m2": 8.72, "asymmetry": 0.03, "Vzz_axis": "at 13° to its shortest bond (to Ni)", "isotope": "75As", "quadrupole_coupling_size_MHz": 65.6, "highest_NQR_line_MHz": 32.8}, "As2": {"Vzz_1e21_V_per_m2": 4.53, "asymmetry": 0.93, "Vzz_axis": "at 25° to its shortest bond (to Pd)", "isotope": "75As", "quadrupole_coupling_size_MHz": 34.1, "highest_NQR_line_MHz": 19.3}, "As3": {"Vzz_1e21_V_per_m2": -3.86, "asymmetry": 0.08, "Vzz_axis": "along b", "isotope": "75As", "quadrupole_coupling_size_MHz": 29.0, "highest_NQR_line_MHz": 14.5}, "As4": {"Vzz_1e21_V_per_m2": -13.4, "asymmetry": 0.99, "isotope": "75As", "quadrupole_coupling_size_MHz": 101, "highest_NQR_line_MHz": 57.9}}}, "ground_state": {"method": "r²SCAN", "program": "our DFT code", "energy_above_hull_meV_per_atom": 13, "magnetic_order": "none"}, "notes_on_the_results": {"notes": ["In 10²¹ V/m², Vzz comes out as +2.26 (asymmetry 0.31) at Pd1, −3.36 (asymmetry 0.14) at Pd2 and −4.04 (asymmetry 0.29) at Pd3. That isn't given as a value, since it's what is left of large parts that cancel, on which our codes have disagreed.", "By Löwdin's projections, As1's p orbital along the axis of Vzz holds 1.24 electrons, and the two across it 1.32 each on average; As2's p orbital along the axis of Vzz holds 1.30 electrons, and the two across it 1.32 each on average; As4's p orbital along the axis of Vzz holds 1.34 electrons, and the two across it 1.20 each on average. These counts move charge from anions to cations, so they compare only between sites with like neighbours, and to about 0.03 electron. In our tests an imbalance of under 0.2 electron followed the gradient poorly.", "At Zr, Ti1, Ti2 and Ni, a coarser mesh of k-points may change the gradient by up to a quarter, or by 0.04 × 10²¹ V/m² where it is small.", "Where the asymmetry is near 1, Vzz's sign and axis say little."]}, "run_times": {"this_property": ["Our DFT code, r²SCAN single point with electric field gradients, 2 runs (11 atoms): 17 s (480 k-points) and 47 s (1,008 k-points) on 16 vCPUs (AMD EPYC).", "Our DFT code, r²SCAN single point (11 atoms, 480 k-points): 35 s on 16 vCPUs (AMD EPYC).", "Together these used 26 vCPU-minutes."]}}